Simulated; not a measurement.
{"formula": "Ba3GeAs4", "space_group": "Pnma", "property": "orbital make-up of the electronic states", "method": {"name": "r²SCAN+rVV10, with Löwdin's projections of the states", "program": "our DFT code", "known_error": "In our tests on 61 crystals, our DFT code and VASP agreed within 0.05 eV on a centre and 1 point on a share nine times in ten, but another choice of orbitals often changes a share by 10 to 60% of itself, and typically moves a centre by 0.1 eV, or by 0.3 for an early metal's d and 0.7 for a metal's p."}, "notes": ["Our DFT code projects the states on free atoms' orbitals, made orthogonal by Löwdin's method, and our own script averages over energy, so counts and shares are approximate.", "A shell's centre is the mean energy of the middle 80% of its filled states, over all its element's atoms, and its marks are the means around their 10% and 90% points. Its count includes its share of the bonds, so a formally empty shell has one too.", "Energies are from the valence-band top, and states are counted down to −17 eV. A shell may have gaps between its marks, so its centre is a mean and needn't be a level. Weight in a distant band can pull a mark far out, and the centre too.", "The shares of the highest filled and the lowest empty state are means over any states that are degenerate with them. Those within 0.3 eV can differ, since a flatter band nearby can outweigh that state.", "The rest of the states lies in shells that aren't named, such as most elements' outer s, or in no orbital, as between the atoms. Most metals' empty p shells aren't projected on, so their neighbours' counts and shares take in part of that weight.", "The empty d shell of Ba is projected on for the shares, and not for the counts.", "The d shell of Ba is wide enough to take in part of the neighbours' states, so its weight in the filled states can be too high.", "These states are calculated without spin–orbit coupling, which would split Ba 5p."], "caution": "The crystal's structure or ground state is in some doubt; see the notes after the results.", "structure": {"cell": {"a": 8.647, "b": 11.055, "c": 10.104}, "sites": [["Ba", "4c", 0.1603, 0.25, 0.0914], ["Ba", "8d", 0.0346, 0.5487, 0.3138], ["Ge", "4c", 0.2715, 0.25, 0.5531], ["As", "4c", 0.043, 0.25, 0.4144], ["As", "4c", 0.2071, 0.25, 0.7818], ["As", "8d", 0.1311, 0.5452, 0.9702]], "relaxed_in": "r²SCAN+rVV10", "starting_structure": "a calculated one from the Alexandria database"}, "values": {"filled_shells": {"Ba 5p": {"electrons_per_atom": 6.0, "centre_eV": -13.15, "lower_mark_eV": -13.6, "upper_mark_eV": -12.2}, "Ge 4s": {"electrons_per_atom": 1.4, "centre_eV": -8.95, "lower_mark_eV": -12.3, "upper_mark_eV": -5.4}, "Ge 4p": {"electrons_per_atom": 2.5, "centre_eV": null, "lower_mark_eV": null, "upper_mark_eV": -1.8}, "As 4s": {"electrons_per_atom": 1.7, "centre_eV": -9.8, "lower_mark_eV": -12.4, "upper_mark_eV": -5.6}, "As 4p": {"electrons_per_atom": 4.2, "centre_eV": -1.73, "lower_mark_eV": -5.3, "upper_mark_eV": -0.4}}, "shares_within_0.3_eV_of_the_valence_band_top_percent": {"As 4p": 78, "Ba 5d": 15, "Ge 4p": 1, "As 4s": 1, "the rest": 4}, "shares_within_0.3_eV_of_the_conduction_band_bottom_percent": {"As 4p": 42, "Ba 5d": 21, "Ge 4s": 15, "Ge 4p": 10, "As 4s": 5, "the rest": 7}, "shares_of_the_highest_filled_state_percent": {"As 4p": 79, "Ba 5d": 15, "Ge 4p": 2, "the rest": 3}, "shares_of_the_lowest_empty_state_percent": {"As 4p": 42, "Ge 4s": 21, "Ba 5d": 16, "Ge 4p": 9, "As 4s": 5, "the rest": 7}}, "ground_state": {"method": "r²SCAN+rVV10", "program": "our DFT code", "energy_above_hull_meV_per_atom": 16, "magnetic_order": "none"}, "notes_on_the_results": {"notes": ["Part of Ge 4p lies far down, among the s bands, which pull its lower mark down to −10.5 eV, and can pull its centre too, which comes out at −4.48 eV, so neither is given as a value.", "The highest energy at which Ba 5p holds most of the states is −12.80 eV, and the next band begins 0.60 eV above that.", "The remaining notes are on the crystal's structure and ground state.", "At its size, the gap in r²SCAN+rVV10 is typically 20 to 40% too narrow, by our tests, and can be under half the real one."]}, "run_times": {"this_property": ["Our DFT code, r²SCAN+rVV10 single point with density of states, 2 runs (32 atoms, 36 k-points, 210-point k-mesh for the density of states): 2.0 to 2.4 min each on 16 vCPUs (AMD EPYC).", "Of these, the runs added for the analysis of the shells (methods run: r²SCAN+rVV10) used 38 vCPU-minutes.", "Of these, the runs added for the analysis of the band edges (methods run: r²SCAN+rVV10) used 31 vCPU-minutes.", "A calculation may also rest on runs that weren't added for it."]}}